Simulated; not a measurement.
{"formula": "HfCoPt2", "space_group": "I4/mmm", "property": "electric field gradients and quadrupole couplings", "method": {"name": "r²SCAN", "program": "dft", "known_error": "These runs use the DFT code's usual PAW data, as the ground state did."}, "notes": ["The gradients are for atoms at rest. Vzz is the tensor's principal value of largest size. A coupling is the size of eQVzz/h, for the isotope's tabulated quadrupole moment Q (Stone, IAEA, INDC(NDS)-0833, 2021).", "Spin–orbit coupling is left out, which can move the gradients at and beside Hf and Pt. In our tests it moved some heavy elements' by next to nothing, and Bi's in Bi₂Se₃ by over half.", "We haven't compared a gradient at Pt with measurement, so the known error doesn't cover it.", "The gradients are those of the magnetic state, whose order, uneven filling of the orbitals or slight distortion can give a site a gradient or an asymmetry that the structure's symmetry forbids. Where it makes a site's atoms differ, the largest is given. An NQR line leaves out the hyperfine field of that order, which would split it.", "The remaining notes are on the crystal's structure and ground state.", "r²SCAN puts the magnetic metals Cr, Fe and Co too low in energy beside many of their compounds, so one that has been made can seem unstable, most of all where that element is among its competing phases.", "r²SCAN can give a metal moments that are too large, or that the real one lacks, and can choose the wrong order."], "caution": "Some of these results are doubtful; see the notes after them.", "structure": {"cell": {"a": 3.939, "c": 7.909}, "sites": [["Hf", "2a", 0, 0, 0], ["Co", "2b", 0, 0, 0.5], ["Pt", "4d", 0, 0.5, 0.25]], "relaxed_in": "r²SCAN", "starting_structure": "a calculated one from the Alexandria database"}, "values": {"sites": {"Hf": {"Vzz_1e21_V_per_m2": -8.8, "asymmetry": 0.0, "isotope": "177Hf", "quadrupole_coupling_size_MHz": 717, "highest_NQR_line_MHz": 154}, "Co": {"Vzz_1e21_V_per_m2": -3.8, "asymmetry": 0.0, "isotope": "59Co", "quadrupole_coupling_size_MHz": 38.6, "highest_NQR_line_MHz": 8.28}, "Pt": {"Vzz_1e21_V_per_m2": 3.74, "asymmetry": 0.0, "Vzz_axis": "along c"}}}, "ground_state": {"method": "r²SCAN", "program": "dft", "energy_above_hull_meV_per_atom": 43, "magnetic_order": "ferromagnetic"}, "notes_on_the_results": {"notes": ["By Löwdin's projections in the DFT code, Pt's d orbitals hold 8.92 electrons, and dxy + dx²−y² − (dxz + dyz)/2 − dz² is −0.01, with z along the axis of Vzz. These counts move charge from anions to cations, so they compare only between sites with like neighbours, and to about 0.03 electron. A positive imbalance makes Vzz more positive, but uneven p orbitals, which aren't counted, often outweigh it.", "The gradient at Pt is what is left of large parts that cancel.", "At Hf and Co, a coarser mesh of k-points may change the gradient by up to a quarter, or by 0.04 × 10²¹ V/m² where it is small.", "The remaining notes are on the crystal's structure and ground state.", "Another structure of this formula, one from Alexandria in space group P4/mmm, lies 21 meV per atom below the crystal."]}, "run_times": {"this_property": ["r²SCAN single point with electric field gradients (4 atoms, 16,000 k-points, spin-polarised): 2.6 min on 16 vCPUs (Intel Xeon).", "r²SCAN single point with electric field gradients on a coarser k-mesh as a check (4 atoms, 6,615 k-points, spin-polarised): 2.2 min on 4 vCPUs (Intel Xeon).", "r²SCAN single point (4 atoms, 3,456 k-points, spin-polarised): 72 s on 4 vCPUs (Intel Xeon).", "Together these used 55 vCPU-minutes."]}}